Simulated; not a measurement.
{"fragment": "HCHO", "formula": "CH2O", "covered_by": "acac*, 4 in the cell, or 2.5 a nm²", "abbreviations": {"acac": "acetylacetonate, C5H7O2"}, "face": "Ru(0001)", "about": "Part of a network of reactions for the thermal atomic layer deposition of Ru on itself. The slab was cut from the crystal at rev-vdW-DF2's lattice (a = 2.711, c = 4.276 Å), and is 6.4 Å thick, with its lowest 50% of atoms held. In rev-vdW-DF2's tests of this slab with Cl, CO and an adatom, a finer k-mesh than the energies' moved an energy of adsorption by up to 0.01 eV (0.5%), a wider cell (where the site was the same) by 0.01 eV (0.6%), and more held layers by 0.07 eV (3.3%), where the percentages are of those energies' mean size.", "method": "Plane-wave PAW DFT in our DFT code. rev-vdW-DF2 made the structures and vibrations, from starts that learned potentials proposed, and r²SCAN+rVV10, optB88-vdW and RPBE are single points on those structures. optB88-vdW is close kin to rev-vdW-DF2, so their agreement shows little. RPBE has no dispersion, so it binds large fragments too weakly, to the slab and to each other. A star marks what is adsorbed. Energies are electronic, with no zero-point energy unless they say so. PET-MAD ran with D3 dispersion. The slab is Ru100, with its lowest 50 atoms held, in a cell of 1.59 nm² by 25 Å, with a dipole correction. Its k-mesh is 2×2 shifted for structures and 3×3 shifted for energies, which are extrapolated from a Gaussian smearing of 0.2 eV. Each energy had a search for lower electronic states. rev-vdW-DF2's also tested for a magnet, and the other methods have spin only where it found one. In a bond or a structure the slab's atoms are marked (s) and the layer's (l), and z is from the slab's highest atom under the layer alone. Atoms count as bonded within 1.22 times the sum of their covalent radii plus 0.1 Å, and hollows of different stacking aren't told apart. Wavenumbers are with the slab held still, so by the reduced mass the stretch of a bond to one of its atoms is too low, by up to about half where that atom is much the lighter. The layer is held still too, so the stretch of a heavy atom's bond to one of its light atoms can be several times too low. The layer's copies are spectators, and whatever the equation names is added to them. Every structure has that same count, which stay whole on the slab but are arranged anew, and its energy is taken against the layer alone, as its own search arranged it, which needn't be the lowest way. What is added can squeeze the spectators into the rest of a small cell, which can cost more than on a wide face at this coverage. Only a metal atom that is added, bare or in a complex, may bond to spectators, and not if one of its ligands is their like. Any other bond to one counts as another species, and so as another step. Whether such a layer would form, or last at a process's temperature, isn't tested here.", "the_layer_alone_in_rev-vdW-DF2": {"copies_by_their_bonds": {"C to 1 Ru (×2); O to 1 Ru (×2)": 2, "C to 1 Ru (×3); O to 1 Ru; O to 2 Ru": 1, "C to 1 Ru; H to 1 Ru (×2); O to 1 Ru (×2)": 1}}, "known_errors": ["Against 9 binding energies of H, O and small molecules on Ru, Rh and Ir, derived from measurements, the mean absolute error was 0.33 eV (29% of the mean size) in rev-vdW-DF2, 0.49 (43%) in r²SCAN+rVV10, 0.33 (29%) in optB88-vdW and 0.29 (25%) in RPBE. In rev-vdW-DF2, all of them were too strong. RPBE's error is mostly that of NH₃ and two alkanes, which it binds too weakly or not at all. In rev-vdW-DF2, 7 differences between them of over 0.2 eV (0.61 on average) were 25% off, and 100% had the right sign. So rev-vdW-DF2 missed our pass mark (0.2 eV and 25%, with differences under 50% off and 85% right in sign). Trends between faces are barely tested. No measured case had a halogen, a precursor or a large ligand, or was on Mo or a compound.", "That check is of clean faces. Among spectators only two values were checked, water's binding among O on Ru and CO's barrier to burning among O on Rh (with 0.44 of a layer, against the measured 0.5), and the mean absolute error was 0.18 eV (20% of the mean size) in rev-vdW-DF2, 0.33 (37%) in r²SCAN+rVV10, 0.18 (21%) in optB88-vdW and 0.27 (30%) in RPBE. These are too few for a pass.", "A lower arrangement may exist. A fragment that is no step's reactant has seldom had such a start.", "Of 161 random states and tops on covered faces, a search twice as long from another seed found one lower by over 0.1 eV for 29 (18%), by 1.12 eV at most, and only a higher one for 25. It found one for 1 of the 2 that had none.", "In 14 random cases with no spin in the narrower cells, VASP's r²SCAN+rVV10 gave the saddles' heights over their two ends within 0.008 eV of this program's on average (1.0% of their mean size), and 0.04 eV at worst."], "search": "The learned potential PET-MAD relaxed 73 starts, and then 32 changes to the lowest. Some were set aside, as it bonded to a spectator (1 start). Another learned potential relaxed the lowest again. DFT relaxed 4 of the proposed structures.", "reaction": "HCHO(g) → HCHO*", "its_energy_eV": {"covered": {"rev-vdW-DF2": -1.34, "r²SCAN+rVV10": -1.51, "optB88-vdW": -1.27, "RPBE": -0.18, "range": "1.33 eV, 124% of their mean size (0.24 eV without RPBE)", "signs": "agree"}, "clean": {"rev-vdW-DF2": -1.39, "r²SCAN+rVV10": -1.61, "optB88-vdW": -1.36, "RPBE": -0.59}}, "rise_from_the_clean_face_eV": {"rev-vdW-DF2": 0.05, "r²SCAN+rVV10": 0.1, "optB88-vdW": 0.09, "RPBE": 0.4, "range": "0.35 eV, 219% of their mean size (0.05 eV without RPBE)", "signs": "agree"}, "in_rev-vdW-DF2": {"bonded": "C to 1 Ru; O to 2 Ru", "bonded_on_the_clean_face": "C to 1 Ru; O to 2 Ru", "bonds_to_the_slab_Å": {"C1–Ru(s)": [2.13], "O4–Ru(s)": [2.15, 2.23]}, "own_bonds_Å": {"C1–H2": 1.11, "C1–H3": 1.1, "C1–O4": 1.41}, "bader_charge_e": -0.66, "bader_charges_e": {"C1": 0.29, "H2": -0.01, "H3": 0.06, "O4": -0.99}, "work_function_eV": {"the_layer_alone": 3.63, "with_it": 3.65}, "wavenumbers_cm-1": "174 215 267 375 478 617 884 1084 1141 1389 2868 2945", "to_the_nearest_spectators_Å": ["H3–O(l) 2.24", "H2–H(l) 2.30", "O4–H(l) 2.35"], "structure_Å": "C1 0.00 0.00 1.85; H2 -0.22 -0.94 2.38; H3 0.75 0.61 2.38; O4 -1.18 0.74 1.63; Ru(s) 0.72 -0.30 -0.13; Ru(s) -1.98 -0.24 -0.12; Ru(s) -0.66 1.99 -0.14; O(l) 1.71 2.57 1.91; H(l) -2.05 -2.18 3.03; H(l) -2.81 2.42 1.81"}, "notes": ["Some of the clean face's values are from a cell of another width."], "run_times": ["a search for a fragment's layers with the learned potential PET-MAD (226 atoms): 8,138 s on 16 vCPUs (AMD EPYC).", "anneals by molecular dynamics, and relaxations with a learned potential, and not DFT (156 atoms): 108 s on one shared H100.", "relaxations with a learned potential, and not DFT, 2 runs (156 to 160 atoms): 2 to 3 s each on one shared H100.", "rev-vdW-DF2 relaxation of a slab in our DFT code, 8 runs (156 to 160 atoms): 301 to 1,219 s each on 16 vCPUs (AMD EPYC).", "a run of our DFT code that needed more memory (156 atoms): 382 s on 16 vCPUs (AMD EPYC).", "rev-vdW-DF2 single point on a slab in our DFT code, with a search for lower electronic states (156 atoms): 546 s on 32 vCPUs (AMD EPYC).", "a search for a fragment's poses with the learned potential PET-MAD (104 atoms): 192 s on 16 vCPUs (AMD EPYC).", "a search for a fragment's poses among spectators with the learned potential PET-MAD (160 atoms): 909 s on 16 vCPUs (AMD EPYC).", "rev-vdW-DF2 single point on a slab in our DFT code, with a search for lower electronic states, 3 runs (156 to 160 atoms): 96 to 1,074 s each on 16 vCPUs (AMD EPYC).", "r²SCAN+rVV10 single point on a slab in our DFT code, with a search for lower electronic states, 2 runs (156 to 160 atoms): 367 to 575 s each on 16 vCPUs (AMD EPYC).", "optB88-vdW single point on a slab in our DFT code, with a search for lower electronic states, 2 runs (156 to 160 atoms): 165 to 174 s each on 16 vCPUs (AMD EPYC).", "RPBE single point on a slab in our DFT code, with a search for lower electronic states, 2 runs (156 to 160 atoms): 95 to 143 s each on 16 vCPUs (AMD EPYC).", "rev-vdW-DF2 force constants of an adsorbate by finite differences in our DFT code (160 atoms): 1,418 s on 16 vCPUs (Intel Xeon)."]}